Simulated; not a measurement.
{"step": "Mo(N(CH3)2)* → Mo(CH3NCH2)* + H*", "face": "Mo(111)", "about": "Part of a network of reactions for the thermal atomic layer deposition of Mo on itself. The slab was cut from the crystal at rev-vdW-DF2's lattice (a = 3.149 Å), and is 9.7 Å thick, with its lowest 50% of atoms held. In rev-vdW-DF2 its surface energy is 8% above that of the lowest face that was tried, (110). In rev-vdW-DF2's tests of this slab with Cl, CO and an adatom, a finer k-mesh than the energies' moved an energy of adsorption by up to 0.03 eV (1.5%), a wider cell (where the site was the same) by 0.010 eV (0.6%), and more held layers by 0.06 eV (3.7%), where the percentages are of those energies' mean size.", "method": "Plane-wave PAW DFT in our DFT code. rev-vdW-DF2 made the structures and vibrations, from starts that learned potentials proposed, and r²SCAN+rVV10, optB88-vdW and RPBE are single points on those structures. optB88-vdW is close kin to rev-vdW-DF2, so their agreement shows little, and RPBE has no dispersion, so it binds large fragments too weakly. A star marks what is adsorbed. Each fragment is alone in its cell on a clean face, where a film that grows is crowded and rough. Energies are electronic, with no zero-point energy unless they say so. The slab is Mo84, with its lowest 42 atoms held, in a cell of 1.20 nm² by 27.5 Å, with a dipole correction. Its k-mesh is 2×2 shifted for structures and 3×3 shifted for energies, which are extrapolated from a Gaussian smearing of 0.2 eV. Each energy had a search for lower electronic states. rev-vdW-DF2's also tested for a magnet, and the other methods have spin only where it found one. Wavenumbers are with the slab held still, so by the reduced mass the stretch of a bond to one of its atoms is too low, by up to about half where that atom is much the lighter. Reactants and products are each at their lowest found, and apart, from runs that aren't among those timed here. Atoms count as bonded within 1.22 times the sum of their covalent radii plus 0.1 Å, and hollows of different stacking aren't told apart.", "search": "The learned potential PET-MAD began 18 scans and 40 guesses with the bonds half made, and refined the lowest, which it also tried at 24 other places. Another learned potential climbed from 32 copies of the lowest tops. DFT tried 3 of the lowest paths, and a lower one may exist. Moves between sites and conformers are taken to be faster than the step. One calculator jumped between all these structures, which is the likely cause of any warning on its trajectory's energy.", "known_errors": ["Against 15 barriers of small molecules on Ru, Rh, Ir and NiAl, derived from measurements (three are those of functionals that match molecular beams, one of them RPBE), the mean absolute error was 0.41 eV (46% of the mean size) in rev-vdW-DF2, 0.50 (55%) in r²SCAN+rVV10, 0.35 (39%) in optB88-vdW and 0.16 (18%) in RPBE. On average rev-vdW-DF2 put the 7 from the gas 0.56 eV (77%) too low, the 5 splittings on the surface 0.29 eV (31%) too low and the 3 recombinations 0.28 eV (22%) too high. In rev-vdW-DF2, 29 differences between them of over 0.2 eV (0.87 on average) were 58% off, and 86% had the right sign. So rev-vdW-DF2 missed our pass mark (0.2 eV and 25%, with differences under 50% off and 85% right in sign). RPBE met it. Trends between faces are barely tested. No measured case had a halogen, a precursor or a large ligand, or was on Mo or a silicide.", "In all 26 whole reactions that were checked against tabulated enthalpies (of metal halides, carbonyls and RuO₄), all four methods put the way from the gaseous precursor to the film too far uphill, by a mean 1.6 to 1.9 eV a molecule (47% to 57% of the mean size). Their spread doesn't show this error, and how it's shared among the steps is unknown.", "A random 162 steps were searched again on PET-MAD alone, about three times as hard and from another seed. In rev-vdW-DF2 its top was over 0.1 eV lower (about 14% of a typical barrier) in 24, and that much higher in 11. Only 10 of the lower ones were converged saddles that lead to the products, and those were at most 0.5 eV lower.", "As a test of the program alone, VASP made r²SCAN+rVV10 single points on the same structures for 1099 steps of smaller fragments without spin. Its barriers differed from our DFT code's by a mean 0.004 eV (0.6% of their mean size), and by at most 0.03."], "outcome": "The top is a saddle that was converged on DFT's forces, with a negative curvature along its mode. DFT relaxations from its two sides gave the structures before and after it. Those could stop at 0.05 eV/Å, so either may be a shelf and no true minimum.", "top_above_the_reactants_eV": {"rev-vdW-DF2": 0.55, "r²SCAN+rVV10": 0.54, "optB88-vdW": 0.63, "RPBE": 0.62, "range": "0.09 eV, 15% of their mean size (0.09 eV without RPBE)"}, "reaction_energy_eV": {"rev-vdW-DF2": -0.02, "r²SCAN+rVV10": -0.1, "optB88-vdW": 0.04, "RPBE": 0.2, "range": "0.30 eV, of values near zero (0.14 eV without RPBE)", "signs": "differ"}, "rates": {"about": "By transition-state theory, at kT/h over the highest in free energy of the top and the two sides, with no tunnelling, diffusion or count of equivalent paths. Where two fragments meet, a constant is per site, and is to be multiplied by both coverages. The adsorbate's atoms vibrate harmonically on a rigid slab, with imaginary modes and those under 50 cm⁻¹ raised to that, which understates the entropy of what is loosely bound.", "°C": [200, 300, 400], "forward": {"rev-vdW-DF2_zero_point_change_to_the_top_eV": -0.14, "rev-vdW-DF2_prefactor_over_the_top_at_300_°C_per_s": "3.1e+12", "log10_rate_constant_per_s": {"rev-vdW-DF2": [8.1, 8.9, 9.5], "r²SCAN+rVV10": [8.2, 9.0, 9.6], "optB88-vdW": [7.2, 8.2, 8.9], "RPBE": [7.4, 8.3, 9.0], "range": [1.0, 0.8, 0.7], "range_without_RPBE": [1.0, 0.8, 0.7]}}, "backward": {"rev-vdW-DF2_zero_point_change_to_the_top_eV": 0.05, "rev-vdW-DF2_prefactor_over_the_top_at_300_°C_per_s": "8.6e+12", "log10_rate_constant_per_s": {"rev-vdW-DF2": [6.3, 7.5, 8.3], "r²SCAN+rVV10": [5.6, 6.9, 7.8], "optB88-vdW": [6.1, 7.3, 8.2], "RPBE": [7.9, 8.8, 9.4], "range": [2.3, 1.9, 1.6], "range_without_RPBE": [0.7, 0.6, 0.5]}}}, "in_rev-vdW-DF2": {"apart": {"Mo(N(CH3)2)*": "Mo to 7 Mo; N to 1 Mo", "Mo(CH3NCH2)*": "Mo to 7 Mo; C to 2 Mo; N to 1 Mo", "H*": "H to 2 Mo"}, "along_the_path": {"before": {"eV_against_the_top_on_the_structures_mesh": -0.56, "parting_C2–H3_Å": 1.1, "bonded": "Mo to 7 Mo; N to 1 Mo"}, "top": {"eV_against_the_top_on_the_structures_mesh": 0.0, "parting_C2–H3_Å": 1.56, "bonded": "Mo to 7 Mo; N to 1 Mo"}, "after": {"eV_against_the_top_on_the_structures_mesh": -0.64, "parting_C2–H3_Å": 3.22, "bonded": "Mo to 7 Mo; H to 2 Mo; N to 1 Mo"}}, "at_the_top": {"bonds_to_the_slab_Å": {"Mo1–Mo(s)": [2.51, 2.68, 2.71, 2.71, 3.04, 3.06, 3.08], "N6–Mo(s)": [2.18]}, "own_bonds_Å": {"Mo1–C2": 2.31, "Mo1–H3": 1.82, "Mo1–N6": 2.17, "C2–N6": 1.41, "N6–C7": 1.48}, "bader_charge_e": -0.33, "bader_charges_e": {"Mo1": 0.32, "C2": 0.26, "N6": -1.14, "C7": 0.31}, "work_function_eV": {"clean": 4.27, "with_it": 3.78}, "d_band_centre_of_the_bonded_atoms_when_clean_eV": -0.17, "largest_move_of_a_slab_atom_Å": 0.15, "wavenumbers_cm-1": "952i 73 107 127 154 164 195 209 237 361 420 455 518 897 924 1066 1080 1095 1194 1204 1388 1417 1426 1431 1662 2899 2947 2961 3001 3030", "structure_Å": "Mo1 0.00 0.00 0.94; C2 1.19 0.88 2.71; H3 -0.10 1.45 2.04; H4 0.81 0.78 3.74; H5 1.73 1.82 2.53; N6 1.77 -0.28 2.17; C7 1.88 -1.42 3.09; H8 2.65 -1.21 3.85; H9 0.92 -1.63 3.60; H10 2.16 -2.32 2.52; Mo(s) 0.00 -0.03 -1.57; Mo(s) -2.58 0.48 -0.69; Mo(s) 0.82 -2.46 -0.69; Mo(s) 1.68 1.93 -0.71; Mo(s) -0.91 2.40 0.06; Mo(s) 2.54 -0.49 0.14; Mo(s) -1.68 -1.90 0.08"}}, "run_times": ["a search for a fragment's poses with the learned potential PET-MAD (94 atoms): 644 s on 16 vCPUs (AMD EPYC).", "a search for a step's saddles with the learned potential PET-MAD (94 atoms): 687 s on 16 vCPUs (AMD EPYC).", "rev-vdW-DF2 search for a saddle and its ends in our DFT code, with the learned potential PET-MAD choosing the steps, 2 runs (94 atoms): 1,003 to 1,411 s each on 16 vCPUs (AMD EPYC).", "rev-vdW-DF2 relaxation of a slab in our DFT code (84 atoms): 71 s on 16 vCPUs (Intel Xeon).", "rev-vdW-DF2 single point on a slab in our DFT code, with a search for lower electronic states, 3 runs (84 to 94 atoms): 73 to 758 s each on 16 vCPUs (AMD EPYC, Intel Xeon).", "r²SCAN+rVV10 single point on a slab in our DFT code, with a search for lower electronic states, 2 runs (84 to 94 atoms): 220 to 462 s each on 16 vCPUs (AMD EPYC, Intel Xeon).", "optB88-vdW single point on a slab in our DFT code, with a search for lower electronic states, 2 runs (84 to 94 atoms): 70 to 111 s each on 16 vCPUs (AMD EPYC).", "RPBE single point on a slab in our DFT code, with a search for lower electronic states, 2 runs (84 to 94 atoms): 80 to 168 s each on 16 vCPUs (AMD EPYC, Intel Xeon).", "searches for saddles and their ends with a learned potential, and not DFT (94 atoms): 22 s on one shared H100.", "rev-vdW-DF2 force constants of an adsorbate by finite differences in our DFT code, 2 runs (94 atoms): 790 to 894 s each on 16 vCPUs (AMD EPYC)."]}